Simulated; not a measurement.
{"series": "Ions by the loss of F from MH2FCl, in the gas", "what_changes": "the central atom, M", "about": "These values are gathered from the members' own records, and the series may have further members that aren't given here. A pair of members is compared in the methods that have both. The methods disagree on it if two put it in opposite orders, each by more than any stated margin, and it's otherwise too close to tell if one is within that margin. Signs are counted likewise. A percentage is null where the mean size is within the margin. Agreement between methods doesn't show that they're right.", "quantities": [{"quantity": "the threshold at 0 K of dissociative attachment, with the electron on what is lost, in eV", "methods_and_checks": ["A threshold is the least energy that an electron has to bring for the parts at rest, with no barrier or resonance calculated, and a negative one means that the step gives out energy. Single points in PySCF, in a triple-zeta basis with diffuse functions (quadruple zeta for CCSD(T)), on ωB97X-D3(BJ) structures, with a shared spin–orbit shift and, unless the value is vertical, zero-point energy. A member may never have been made. Each ion has the lowest form that any start reached. Other isomers weren't searched for, and may lie lower. Thresholds of attachment aren't checked against measurements."], "members": [{"member": "e⁻ + CH2FCl → CH2Cl + F⁻", "ωB97M-V": 1.36, "PBE0-D3(BJ)": 1.34, "r²SCAN-D4": 1.23, "B2GP-PLYP-D3(BJ)": 1.24, "CCSD(T)": 1.32}, {"member": "e⁻ + SiH2FCl → SiH2Cl + F⁻", "ωB97M-V": 3.27, "PBE0-D3(BJ)": 3.1, "r²SCAN-D4": 3.13, "B2GP-PLYP-D3(BJ)": 3.19, "CCSD(T)": 3.28}, {"member": "e⁻ + GeH2FCl → GeH2Cl + F⁻", "ωB97M-V": 2.01, "PBE0-D3(BJ)": 1.99, "r²SCAN-D4": 2.01, "B2GP-PLYP-D3(BJ)": 2.03, "CCSD(T)": 2.1}], "agreement": {"margin": 0.05, "all methods": {"on_each_member's_sign": {"agree": 3, "disagree": 0}, "on_each_pair's_order": {"agree": 3, "disagree": 0}}, "PBE0-D3(BJ) against ωB97M-V": {"on_each_member's_sign": {"agree": 3, "disagree": 0}, "on_each_pair's_order": {"agree": 3, "disagree": 0}, "mean_difference": -0.07, "mean_absolute_difference_as_percent_of_the_mean_size": 3.2, "mean_absolute_difference_in_changes_between_members_as_percent_of_their_mean_size": 7.9}, "r²SCAN-D4 against ωB97M-V": {"on_each_member's_sign": {"agree": 3, "disagree": 0}, "on_each_pair's_order": {"agree": 3, "disagree": 0}, "mean_difference": -0.09, "mean_absolute_difference_as_percent_of_the_mean_size": 4.1, "mean_absolute_difference_in_changes_between_members_as_percent_of_their_mean_size": 7.3}, "B2GP-PLYP-D3(BJ) against ωB97M-V": {"on_each_member's_sign": {"agree": 3, "disagree": 0}, "on_each_pair's_order": {"agree": 3, "disagree": 0}, "mean_difference": -0.06, "mean_absolute_difference_as_percent_of_the_mean_size": 3.3, "mean_absolute_difference_in_changes_between_members_as_percent_of_their_mean_size": 7.3}, "CCSD(T) against ωB97M-V": {"on_each_member's_sign": {"agree": 3, "disagree": 0}, "on_each_pair's_order": {"agree": 3, "disagree": 0}, "mean_difference": 0.02, "mean_absolute_difference_as_percent_of_the_mean_size": 2.1, "mean_absolute_difference_in_changes_between_members_as_percent_of_their_mean_size": 6.8}}}, {"quantity": "the threshold at 0 K of dissociative ionisation, in eV", "methods_and_checks": ["A threshold is the least energy that an electron has to bring for the parts at rest, with no barrier or resonance calculated, and a negative one means that the step gives out energy. Single points in PySCF, in a triple-zeta basis with diffuse functions (quadruple zeta for CCSD(T)), on ωB97X-D3(BJ) structures, with a shared spin–orbit shift and, unless the value is vertical, zero-point energy. A member may never have been made. Each ion has the lowest form that any start reached. Other isomers weren't searched for, and may lie lower. The check that follows covers only the members that are marked as within it. On 16 measured thresholds of dissociative ionisation (of halomethanes, three hydrides and three carbonyls), ωB97M-V is off by a mean of 0.25 eV (2.1%), which passes the limit of 3% that was set beforehand, as do its trends."], "members": [{"member": "e⁻ + CH2FCl → CH2Cl⁺ + F + 2 e⁻", "note": "It's within the check.", "ωB97M-V": 13.36, "PBE0-D3(BJ)": 13.42, "r²SCAN-D4": 13.46, "B2GP-PLYP-D3(BJ)": 13.3, "CCSD(T)": 13.36}, {"member": "e⁻ + SiH2FCl → SiH2Cl⁺ + F + 2 e⁻", "ωB97M-V": 14.36, "PBE0-D3(BJ)": 14.3, "r²SCAN-D4": 14.46, "B2GP-PLYP-D3(BJ)": 14.36, "CCSD(T)": 14.48}, {"member": "e⁻ + GeH2FCl → GeH2Cl⁺ + F + 2 e⁻", "ωB97M-V": 13.29, "PBE0-D3(BJ)": 13.23, "r²SCAN-D4": 13.41, "B2GP-PLYP-D3(BJ)": 13.32, "CCSD(T)": 13.41}], "agreement": {"margin": 0.05, "all methods": {"on_each_member's_sign": {"agree": 3, "disagree": 0}, "on_each_pair's_order": {"agree": 2, "disagree": 0, "too_close_to_tell": 1}}, "PBE0-D3(BJ) against ωB97M-V": {"on_each_member's_sign": {"agree": 3, "disagree": 0}, "on_each_pair's_order": {"agree": 3, "disagree": 0}, "mean_difference": -0.02, "mean_absolute_difference_as_percent_of_the_mean_size": 0.4, "mean_absolute_difference_in_changes_between_members_as_percent_of_their_mean_size": 11.2}, "r²SCAN-D4 against ωB97M-V": {"on_each_member's_sign": {"agree": 3, "disagree": 0}, "on_each_pair's_order": {"agree": 2, "disagree": 0, "too_close_to_tell": 1}, "mean_difference": 0.107, "mean_absolute_difference_as_percent_of_the_mean_size": 0.8, "mean_absolute_difference_in_changes_between_members_as_percent_of_their_mean_size": 1.9}, "B2GP-PLYP-D3(BJ) against ωB97M-V": {"on_each_member's_sign": {"agree": 3, "disagree": 0}, "on_each_pair's_order": {"agree": 2, "disagree": 0, "too_close_to_tell": 1}, "mean_difference": -0.01, "mean_absolute_difference_as_percent_of_the_mean_size": 0.2, "mean_absolute_difference_in_changes_between_members_as_percent_of_their_mean_size": 8.4}, "CCSD(T) against ωB97M-V": {"on_each_member's_sign": {"agree": 3, "disagree": 0}, "on_each_pair's_order": {"agree": 2, "disagree": 0, "too_close_to_tell": 1}, "mean_difference": 0.08, "mean_absolute_difference_as_percent_of_the_mean_size": 0.6, "mean_absolute_difference_in_changes_between_members_as_percent_of_their_mean_size": 11.2}}}, {"quantity": "the threshold at 0 K of dissociative attachment, with the electron on what remains, in eV", "methods_and_checks": ["A threshold is the least energy that an electron has to bring for the parts at rest, with no barrier or resonance calculated, and a negative one means that the step gives out energy. Single points in PySCF, in a triple-zeta basis with diffuse functions (quadruple zeta for CCSD(T)), on ωB97X-D3(BJ) structures, with a shared spin–orbit shift and, unless the value is vertical, zero-point energy. A member may never have been made. Each ion has the lowest form that any start reached. Other isomers weren't searched for, and may lie lower. Thresholds of attachment aren't checked against measurements."], "members": [{"member": "e⁻ + CH2FCl → CH2Cl⁻ + F", "ωB97M-V": 4.03, "PBE0-D3(BJ)": 4.08, "r²SCAN-D4": 4.07, "B2GP-PLYP-D3(BJ)": 4.03, "CCSD(T)": 4.0}, {"member": "e⁻ + SiH2FCl → SiH2Cl⁻ + F", "ωB97M-V": 4.68, "PBE0-D3(BJ)": 4.57, "r²SCAN-D4": 4.73, "B2GP-PLYP-D3(BJ)": 4.8, "CCSD(T)": 4.78}, {"member": "e⁻ + GeH2FCl → GeH2Cl⁻ + F", "ωB97M-V": 3.01, "PBE0-D3(BJ)": 2.97, "r²SCAN-D4": 3.06, "B2GP-PLYP-D3(BJ)": 3.14, "CCSD(T)": 3.13}], "agreement": {"margin": 0.05, "all methods": {"on_each_member's_sign": {"agree": 3, "disagree": 0}, "on_each_pair's_order": {"agree": 3, "disagree": 0}}, "PBE0-D3(BJ) against ωB97M-V": {"on_each_member's_sign": {"agree": 3, "disagree": 0}, "on_each_pair's_order": {"agree": 3, "disagree": 0}, "mean_difference": -0.0333, "mean_absolute_difference_as_percent_of_the_mean_size": 1.7, "mean_absolute_difference_in_changes_between_members_as_percent_of_their_mean_size": 9.6}, "r²SCAN-D4 against ωB97M-V": {"on_each_member's_sign": {"agree": 3, "disagree": 0}, "on_each_pair's_order": {"agree": 3, "disagree": 0}, "mean_difference": 0.0467, "mean_absolute_difference_as_percent_of_the_mean_size": 1.2, "mean_absolute_difference_in_changes_between_members_as_percent_of_their_mean_size": 0.6}, "B2GP-PLYP-D3(BJ) against ωB97M-V": {"on_each_member's_sign": {"agree": 3, "disagree": 0}, "on_each_pair's_order": {"agree": 3, "disagree": 0}, "mean_difference": 0.0833, "mean_absolute_difference_as_percent_of_the_mean_size": 2.1, "mean_absolute_difference_in_changes_between_members_as_percent_of_their_mean_size": 7.8}, "CCSD(T) against ωB97M-V": {"on_each_member's_sign": {"agree": 3, "disagree": 0}, "on_each_pair's_order": {"agree": 3, "disagree": 0}, "mean_difference": 0.0633, "mean_absolute_difference_as_percent_of_the_mean_size": 2.1, "mean_absolute_difference_in_changes_between_members_as_percent_of_their_mean_size": 9.0}}}]}